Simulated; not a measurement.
{"formula": "Mg5Zr7", "space_group": "Cm", "property": "orbital make-up of the electronic states", "method": {"name": "r²SCAN, with Löwdin's projections of the states", "program": "our DFT code", "known_error": "In our tests on 61 crystals, our DFT code and VASP agreed within 0.05 eV on a centre and 1 point on a share nine times in ten, but another choice of orbitals often changes a share by 10 to 60% of itself, and typically moves a centre by 0.1 eV, or by 0.3 for an early metal's d and 0.7 for a metal's p."}, "notes": ["Our DFT code projects the states on free atoms' orbitals, made orthogonal by Löwdin's method, and our own script averages over energy, so counts and shares are approximate.", "A shell's centre is the mean energy of the middle 80% of its filled states, over all its element's atoms, and its marks are the means around their 10% and 90% points. Its count includes its share of the bonds, so a formally empty shell has one too.", "Energies are from the Fermi level, and states are counted down to −17 eV. A shell may have gaps between its marks, so its centre is a mean and needn't be a level. Weight in a distant band can pull a mark far out, and the centre too.", "Densities of states are of both spins, and are converged to about 5%, except beside narrow peaks and in dips. Those at the Fermi level are averaged over about 0.1 eV, so beside a steep edge they take in its tail.", "The rest of the states lies in shells that aren't named, such as most elements' outer s, or in no orbital, as between the atoms. Most metals' empty p shells aren't projected on, so their neighbours' counts and shares take in part of that weight."], "structure": {"cell": {"a": 16.754, "b": 3.15, "c": 11.099, "beta": 110.41}, "sites": [["Mg", "2a", 0, 0, 0], ["Mg", "2a", 0.0533, 0, 0.755], ["Mg", "2a", 0.1619, 0, 0.243], ["Mg", "2a", 0.6677, 0, 1.0002], ["Mg", "2a", 0.8283, 0, 0.25], ["Zr", "2a", 0.1052, 0, 0.4917], ["Zr", "2a", 0.3316, 0, 0.9938], ["Zr", "2a", 0.3796, 0, 0.7422], ["Zr", "2a", 0.4417, 0, 0.5055], ["Zr", "2a", 0.4979, 0, 0.2532], ["Zr", "2a", 0.721, 0, 0.749], ["Zr", "2a", 0.7688, 0, 0.5008]], "relaxed_in": "r²SCAN", "starting_structure": "a calculated one from the Alexandria database"}, "values": {"filled_shells": {"Zr 4d": {"electrons_per_atom": 3.3, "centre_eV": -1.33, "lower_mark_eV": -2.7, "upper_mark_eV": -0.3}}, "states_at_the_fermi_level_per_eV_per_atom": 0.72, "mean_states_per_eV_per_atom_in_ranges_from_the_fermi_level": {"−1.5 to 0 eV": 0.96, "−0.3 to 0 eV": 0.99, "0 to 0.3 eV": 0.84, "0 to 1.5 eV": 0.88}, "shares_at_the_fermi_level_percent": {"Zr 4d": 74, "the rest": 26}, "states_at_the_fermi_level_per_eV_per_atom_of_its_element": {"Zr 4d": 0.91}}, "ground_state": {"method": "r²SCAN", "program": "our DFT code", "energy_above_hull_meV_per_atom": 60, "magnetic_order": "none"}, "notes_on_the_results": {"notes": ["Within 1.5 eV of the Fermi level the density of states, per eV and atom and averaged over about 0.1 eV, is highest (1.08) at −0.30 eV. Within 1.5 eV of the Fermi level it is lowest (0.62) at +1.05 eV."]}, "run_times": {"this_property": ["Our DFT code, r²SCAN single point with density of states (12 atoms, 576 k-points, 3,087-point k-mesh for the density of states): 3.7 min on 16 vCPUs (AMD EPYC)."]}}